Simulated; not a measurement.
{"formula": "TiP2O7", "space_group": "P2_1", "property": "band gap", "method": {"name": "HSE06, without phonons or spin–orbit coupling, but for the values that name the coupling", "program": "dft"}, "notes": ["HSE06's band edges were sought on its k-mesh, at points where the ground state's bands lie at or near their edges, and where its own levels pointed to a narrower gap. So a place that symmetry doesn't fix is usually taken from those bands, and is only rough.", "Coordinates of k are in the reciprocal axes of the conventional cell."], "values": {"band_gap_eV": 4.64, "gap_type": "indirect", "valence_top_at": "near k = (0.04, 0, 0.37)", "conduction_bottom_at": "zone-boundary point k = (0.5, 0, −0.5)", "least_direct_gap_eV": 4.73, "least_direct_gap_at": "zone-boundary point k = (0, 0, 0.5)", "band_gap_with_spin_orbit_eV": 4.63}, "structure": {"cell": {"a": 4.854, "b": 8.003, "c": 7.004, "beta": 105.71}, "sites": [["Ti", "2a", 0.2134, 0, 0.2304], ["P", "2a", 0.2412, 0.7401, 0.6129], ["P", "2a", 0.3899, 0.3157, 0.0039], ["O", "2a", 0.0219, 0.1849, 0.3277], ["O", "2a", 0.1495, 0.442, 0.9517], ["O", "2a", 0.1611, 0.847, 0.4276], ["O", "2a", 0.2815, 0.1399, 0.02], ["O", "2a", 0.4205, 0.8648, 0.779], ["O", "2a", 0.4191, 0.8238, 0.1353], ["O", "2a", 0.4335, 0.5932, 0.5983]], "relaxed_in": "r²SCAN", "starting_structure": "a calculated one from the Materials Project"}, "ground_state": {"method": "r²SCAN", "program": "dft", "energy_above_hull_meV_per_atom": 10, "band_gap_eV": 3.33, "magnetic_order": "none"}, "notes_on_the_results": {"notes": ["The gap with spin–orbit coupling is HSE06's, less the 0.01 eV that the coupling takes from the gap in r²SCAN on this structure.", "The remaining notes are on the crystal's structure and ground state.", "The crystal lies 10 meV per atom above another structure of this formula, one built by analogy with a form of TiAs₂O₇, in space group P2_1/c."], "on_the_method": {"known_error": "In our tests on 35 oxides of early transition metals to which it gave over 4 eV, HSE06's gap was always wider than the measured one, mostly an edge of absorption, by 1.0 eV on average."}}, "run_times": {"this_property": ["HSE06 single point with band energies (20 atoms, 24 k-points, bands at 5 k-points): 26 s on 16 vCPUs (AMD EPYC).", "r²SCAN+SOC single point with band energies (20 atoms, 45 k-points, with a search for the band edges over many further k-points): 72 s on 16 vCPUs (AMD EPYC).", "Together these used 26 vCPU-minutes.", "Of these, the runs added for a study of the band edges with spin–orbit coupling (methods run: r²SCAN+SOC) used 19 vCPU-minutes.", "A calculation may also rest on runs that weren't added for it."]}}